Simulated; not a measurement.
{"formula": "Zr3O3N2", "space_group": "Cm", "property": "point defect", "of": {"defect": "O on N's site", "site": ["N", "2a", 0.5596, 0, 0.3595]}, "method": {"name": "DD-RSH-CAM supercell at one k-point, with the atoms held where r²SCAN left them after a search in PBEsol, and corrected for its size", "program": "VASP 6.6.1, with our DFT code for the band gap and the permittivities, and pydefect 0.10.1 for the correction"}, "notes": ["Only the nearest neighbours are listed, so longer bonds may be left out.", "The remaining notes are on the crystal's structure and ground state.", "The gap in r²SCAN is typically 20 to 30% too narrow, by our tests."], "caution": "Some of these results are doubtful; see the notes after them.", "structure": {"cell": {"a": 10.599, "b": 4.053, "c": 10.655, "beta": 90.39}, "sites": [["Zr", "2a", 0, 0, 0], ["Zr", "2a", 0.0025, 0, 0.3707], ["Zr", "2a", 0.0473, 0, 0.6823], ["Zr", "2a", 0.665, 0, 0.1903], ["Zr", "2a", 0.7147, 0, 0.4939], ["Zr", "2a", 0.7173, 0, 0.8711], ["O", "2a", 0.5504, 0, 0.0058], ["O", "2a", 0.6104, 0, 0.6866], ["O", "2a", 0.8093, 0, 0.046], ["O", "2a", 0.8124, 0, 0.3187], ["O", "2a", 0.8975, 0, 0.8155], ["O", "2a", 0.9018, 0, 0.5503], ["N", "2a", 0.0934, 0, 0.1785], ["N", "2a", 0.1531, 0, 0.8607], ["N", "2a", 0.1578, 0, 0.516], ["N", "2a", 0.5596, 0, 0.3595]], "relaxed_in": "r²SCAN", "starting_structure": "a calculated one from the Materials Project"}, "values": {"host_band_gap_eV": 4.59, "stable_charges": [1, 0], "further_charges_may_be_stable": true, "transition_levels": [{"charges": "+1/0", "above_valence_band_eV": 4.46, "below_conduction_band_eV": 0.13}]}, "ground_state": {"method": "r²SCAN", "program": "our DFT code", "energy_above_hull_meV_per_atom": 3, "magnetic_order": "none"}, "notes_on_the_results": {"notes": ["Charges from +1 to −1 were calculated, in a supercell of 80 atoms whose images lie 10.6 Å apart. There, at one mean-value k-point, away from Γ, VASP relaxed twelve defect structures with PBEsol, and then, with r²SCAN, the best at each charge that the defect held. A relaxation stops, often at its first step in the second functional, once it is predicted to gain under 4 meV more in the first or 8 meV in the second, and that gain is counted. One that runs out of steps may have up to 50 meV left. The size correction (after Kumagai and Oba) uses a static permittivity of 13 to 25 by axis. Of three sites it is on the one that is lowest at a charge of +1, by 0.13 and 0.14 eV in PBEsol. Its other charges were started only there, and on another site its levels may differ. Of the four sites that N has, only three were calculated.", "VASP then ran DD-RSH-CAM on two of the defect's structures and on the perfect cell, with the atoms held. Those are the states that were stable in r²SCAN or might become so, and the hybrid hasn't tested any other charge. The valence-band top is the perfect cell's highest level, moved by r²SCAN's step from its k-point to the true top, and the gap of 4.6 eV is DD-RSH-CAM's by our DFT code. DD-RSH-CAM's share of exact exchange falls from 100% at short range to 18% at long range, which is the inverse of the crystal's electronic permittivity, and is half way between at 0.4 Å. Where a band edge is made of d levels whose shell isn't full, DD-RSH-CAM's gap can be far too wide: by 1 to 3 eV in the monoxides from MnO to NiO (Liu et al., 2020, J. Phys.: Condens. Matter 32, 015502). In our tests it is 0.7 eV too wide in TiO₂, whose shell is empty, and in LiCoO₂, whose cobalt has no moment, it is 6.5 eV where HSE06 gives 4.2.", "As the Fermi level rises through the gap, the defect's charge goes from +1 to 0. (+1/0) lies 4.46 eV above the valence-band top and 0.13 eV below the conduction-band bottom. No negative state was found to be stable in the gap (but no starting structure put a second electron into the first one's distortion).", "Counting from the valence-band top, the study from r²SCAN's energies, in HSE06's gap of 3.9 eV, has (+1/0) at 3.74 eV. That puts (+1/0) 0.14 eV below HSE06's conduction-band bottom. That study's energy at a charge of 0 isn't plain r²SCAN's, whose self-interaction tends to spread a carrier. The trapped electron's energy is taken from its orbital, as calculated in the same structure without that carrier. Not all of that study's levels are settled.", "At a charge of +1, it has 4 Zr at 2.16 to 2.23 Å, where N had 4 Zr at 2.12 to 2.17 Å. At a charge of 0, with one unpaired electron and 32% of the atoms' spin on one Zr, it has 4 Zr at 2.14 to 2.24 Å, where N had 4 Zr at 2.12 to 2.17 Å.", "At a charge of −1 the extra electrons spread widely from each of the search's usual starting structures that settled in PBEsol, whose conduction band lies too low. So four distorted starting structures were relaxed again at a k-point where that band lies 0.09 eV higher. None gave a settled structure with those electrons localised in the gap. A DX centre isn't ruled out."], "on_the_method": {"known_error": "This sort of defect wasn't checked systematically, but donors' levels deeper than 0.1 eV were 0.4 eV from measured ones on average, and anion vacancies' 0.2 eV."}}, "run_times": {"this_property": ["Our DFT code, r²SCAN DFPT permittivity and Born charges with their ground state (16 atoms, 48 k-points, further k-points of its own for the field's response): 18 s on 16 vCPUs (AMD EPYC).", "Our DFT code, RPA@r²SCAN dielectric matrix at one q-point with its ground state (16 atoms, 3 k-points, 955 empty bands, 150 eV screening cutoff): 29 s on 16 vCPUs (AMD EPYC).", "Our DFT code, DD-RSH-CAM single point (16 atoms, 24 k-points): 56 s on 16 vCPUs (AMD EPYC).", "Our DFT code, DD-RSH-CAM's screened stand-in single point with band energies (16 atoms, 24 k-points, bands at 4 k-points): 1.8 min on 16 vCPUs (AMD EPYC).", "Our DFT code, r²SCAN single point (16 atoms, 48 k-points): 8 s on 4 vCPUs (AMD EPYC).", "Our DFT code, HSE06 single point with band energies (16 atoms, 24 k-points, bands at 4 k-points): 72 s on 16 vCPUs (AMD EPYC).", "Our DFT code, r²SCAN single point with band energies (16 atoms, 98 k-points, bands at 4 k-points): 15 s on 4 vCPUs (AMD EPYC).", "Our DFT code, r²SCAN DFPT Γ-point phonons, permittivity and Born charges with their ground state (16 atoms, 48 k-points, further k-points of its own for the field's response): 48 s on 16 vCPUs (AMD EPYC).", "pydefect, finite-size charge corrections, 17 runs: 2 to 5 s each on 4 vCPUs, summing to 51 s.", "Its runs, timed or not, include those on the perfect crystal, and the semilocal search for the defect's structures."]}}